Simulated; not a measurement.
{"formula": "Zr4CO", "space_group": "P2/m", "property": "surface energy and work function", "of": {"face": "(0 0 1)", "terminations": ["O, with Zr at 1.01 Å beneath it as cut", "Zr, with Zr at 0.88 Å and C at 1.84 Å beneath it as cut"]}, "method": {"name": "r²SCAN on a slab", "program": "dft", "known_error": "In our r²SCAN tests on four faces of Fe and Ni, work functions were 0.25 to 1.0 eV too low, and Fe's mean surface energy matched measurement; other magnets' are untested."}, "notes": ["The slab was started in the crystal's magnetic order, and no other was tried at the face.", "The surface stress is rough: in our test on one face of a metal, it went from 0.8 to 1.9 N/m with the mesh and the thickness.", "The cut breaks 34.1 Zr–Zr (3.29 to 3.38 Å) and 17.0 Zr–O (2.32 to 2.33 Å) bonds per nm², for the two new faces together.", "The slab's two sides differ, so its energy and stress are their means, and any pair of numbers is in the order of the terminations.", "The slab is bare and stoichiometric. A learned potential (PET-OMat) chose its cut and starting positions, from which r²SCAN relaxed it, with its middle held. A reconstruction may have been missed, and no other thickness was tried."], "caution": "The crystal's structure or ground state is in some doubt; see the notes after the results.", "values": {"mean_surface_energy_J_per_m2": 1.56, "work_function_eV": [3.52, 3.49], "mean_tensile_surface_stress_averaged_over_directions_N_per_m": 0.2, "outer_atoms_move_out_from_slab_middle_A": [{"O": -0.29}, {"Zr": -0.07}]}, "structure": {"cell": {"a": 5.304, "b": 3.318, "c": 5.691, "beta": 90.81}, "sites": [["Zr", "2m", 0.2469, 0, 0.6775], ["Zr", "2n", 0.2464, 0.5, 0.167], ["C", "1a", 0, 0, 0], ["O", "1f", 0, 0.5, 0.5]], "relaxed_in": "r²SCAN", "starting_structure": "a calculated one from the Alexandria database", "slab": {"atoms": 12, "thickness_A": 11.4, "surface_cell": {"a": 3.32, "b": 5.3, "gamma": 90.0}}}, "ground_state": {"method": "r²SCAN", "program": "dft", "energy_above_hull_meV_per_atom": 68, "magnetic_order": "ferromagnetic", "kind_of_order_is_decided_in_this_method": false}, "notes_on_the_results": {"notes": ["Another cut of this face gives 1.53 J/m².", "The remaining notes are on the crystal's structure and ground state.", "The magnetic order is undecided, since the lowest states are too close to rank with confidence. DFT often gives a metal weak moments that the real one lacks, so this one's may not be real."]}, "run_times": {"this_property": ["The learned potential PET-OMat, first guess at the structure, which DFT may not use (6 atoms): 6 s on 4 vCPUs (AMD EPYC).", "The learned potential PET-OMat, screening and relaxations of candidate slabs, 3 runs (at most 96 atoms): from 24 s (1 face) to 3.9 min (13 faces) on 16 vCPUs (AMD EPYC), summing to 5.1 min.", "r²SCAN relaxation in a fixed cell, 4 runs (spin-polarised, cell with vacuum): from 27 s (12 atoms, 77 k-points, 5 steps) to 2.2 min (24 atoms, 44 k-points, 6 steps) on 16 vCPUs (AMD EPYC), summing to 4.0 min.", "r²SCAN single point, 8 runs (spin-polarised): from 25 s (6 atoms, 2,210 k-points) to 95 s (24 atoms, 102 k-points, cell with vacuum) on 16 vCPUs, summing to 7.7 min.", "Together these used 4.5 vCPU-hours.", "These runs were for 4 cuts of its faces together."]}}